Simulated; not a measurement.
{"formula": "NaNiO2", "space_group": "C2/m", "property": "the elastic constants, and the bulk, shear and Young's moduli", "method": {"name": "small strains, starting from the crystal as relaxed in r²SCAN", "program": "VASP 6.6.1", "run_in": "r²SCAN", "as_run": ["VASP strained the relaxed crystal, in r²SCAN."], "in_general": "The cell is strained slightly along each independent direction, its atoms are relaxed, and the elastic constants are read from the stresses, in the ground state's own method and magnetic order. The moduli are Hill's means for a dense polycrystal at 0 K. They say how a perfect crystal gives at first, and nothing of when it yields or breaks. Our DFT code, VASP or ABINIT gives the forces and stresses, and our own scripts fit the constants to them. Outside our DFT code they also relax the atoms, and they correct VASP's stress for its cutoff."}, "notes": ["VASP strained the relaxed crystal, in r²SCAN."], "structure": {"cell": {"a": 5.332, "b": 2.826, "c": 5.544, "beta": 110.92}, "sites": [["Na", "2a", 0, 0, 0], ["Ni", "2d", 0, 0.5, 0.5], ["O", "4i", 0.2142, 0, 0.6971]], "relaxed_in": "r²SCAN", "starting_structure": "a measured one from the Crystallography Open Database"}, "values": {"bulk_modulus_in_GPa": null, "shear_modulus_in_GPa": null, "Young's_modulus_in_GPa": null}, "notes_on_the_results": {"notes": ["Stiffness: no result. A strained cell's calculation didn't finish."]}, "run_times": {"this_calculation": ["The learned potential PET-OMat, finite-difference Hessian to precondition DFT's relaxation, 4 runs (4 atoms): 8 s each on 4 vCPUs (AMD EPYC), summing to 32 s.", "VASP, r²SCAN relaxation in a fixed cell for the elastic constants, 3 runs (4 atoms, 26×26×26 k-mesh, spin-polarised): from 2.4 h (3 steps) to 3.4 h (2 steps) on 32 vCPUs (AMD EPYC), summing to 8.6 h.", "VASP, r²SCAN relaxation in a fixed cell for the elastic constants, unfinished (4 atoms, 26×26×26 k-mesh, spin-polarised): 99 min on 32 vCPUs (AMD EPYC).", "Together these used 327 vCPU-hours."]}}